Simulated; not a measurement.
{"formula": "InSb", "space_group": "P6_3mc", "property": "point defect", "of": {"defect": "N on Sb's site"}, "method": {"name": "r²SCAN+rVV10 supercell at one k-point, searched from several starting structures in PBEsol, corrected for its size, and set against HSE06's band edges", "program": "VASP 6.6.1, with our DFT code for the band edges and the permittivity, and pydefect 0.10.1 for the correction", "known_error": "This sort of defect wasn't checked systematically, but donors' levels deeper than 0.1 eV were 0.4 eV from measured ones on average, and anion vacancies' 0.6 eV; formation energies were 0.5 eV off for Schottky and Frenkel pairs, nearly all in halides, and a like calculation of neutral oxygen vacancies was 0.8 eV off."}, "notes": ["N₂ is taken as no richer than at 1000 K and 1 bar, and all else is at 0 K.", "An electron that might trap itself beside it wasn't sought. Only the nearest neighbours are listed, so longer bonds may be left out.", "The remaining notes are on the crystal's structure and ground state.", "A real form can lie above another if it is made at high pressure or temperature. DFT can also misrank two forms, as r²SCAN puts rutile above anatase, and hcp Co above bcc.", "With spin–orbit coupling a gap in r²SCAN+rVV10 is usually too narrow, so it needn't be nearer the real one than the gap without."], "caution": "Some of these results are doubtful; see the notes after them.", "values": {"host_band_gap_eV": 0.37, "stable_charges": [0], "transition_levels": [], "formation_energy_with_fermi_level_at_valence_band_top_eV": {"0": 2.32, "-1": 3.05, "-2": 4.01}, "formation_energy_with_fermi_level_in_mid_gap_eV": 2.32, "growth_for_these_energies": {"favours_the_defect": "most", "chemical_potentials_from_elements_at_0_K_eV": {"N": -1.03, "Sb": -0.39}, "in_equilibrium_with": ["elemental In", "N₂ gas at 1000 K and 1 bar"]}}, "structure": {"cell": {"a": 4.597, "c": 7.575}, "sites": [["In", "2b", "1/3", "2/3", 0], ["Sb", "2b", "1/3", "2/3", 0.3737]], "relaxed_in": "r²SCAN+rVV10", "starting_structure": "a calculated one from the Materials Project"}, "ground_state": {"method": "r²SCAN+rVV10", "program": "our DFT code", "energy_above_hull_meV_per_atom": 9, "magnetic_order": "none"}, "notes_on_the_results": {"notes": ["Charges from +2 to −2 were calculated, in a supercell of 48 atoms whose images lie 11.9 Å apart. There, at one mean-value k-point, away from Γ, VASP relaxed 15 defect structures with PBEsol, and then, with r²SCAN+rVV10, the best at each charge that the defect held. A relaxation stops, often at its first step in the second functional, once it is predicted to gain under 4 meV more in the first or 8 meV in the second, and that gain is counted. One that runs out of steps may have up to 50 meV left. The size correction (after Kumagai and Oba) uses a static permittivity of 14.0 to 15.3 by axis, from our DFT code's perturbation theory with r²SCAN. That functional gives this crystal a direct gap of only 0.14 eV, so the permittivity is a rough one, from a coarse k-mesh that avoids the points of high symmetry.", "Aligned by the mean electrostatic potential, HSE06's valence-band top lies 0.12 eV below r²SCAN+rVV10's, and its conduction-band bottom 0.11 eV above r²SCAN+rVV10's, whose gap is 0.13 eV with the supercell's settings. Spin–orbit coupling is left out, and may narrow that gap by up to a few tenths of an eV. Unless it is said below, a deep level stays put while those edges move, so its depth changes by that edge's shift.", "The defect is neutral at every Fermi level, with no level in the gap. No negative state was found to be stable in the gap (though the crossing (0/−1) lies only 0.36 eV inside the conduction band).", "At a charge of 0, it has 4 In at 2.28 Å, where Sb had 4 In at 2.82 Å.", "With the Fermi level at the valence-band top, the formation energy is 4.68 eV at a charge of +2. By these runs that charge is never stable, and in a larger cell the defect may not keep it.", "The remaining notes are on the crystal's structure and ground state.", "The crystal lies 9 meV per atom above another structure of this formula, a measured one (COD 9008853) in space group F-43m.", "In r²SCAN+rVV10, a gap as narrow as this crystal's is often half the real one, or less."]}, "run_times": {"this_property": ["Our DFT code, r²SCAN single point, 2 runs (4 atoms): 12 s (75 k-points) and 14 s (320 k-points) on 4 vCPUs (Intel Xeon).", "Our DFT code, r²SCAN single point with band energies, 3 runs (4 atoms, 196 k-points): from 5 s (bands at 4 k-points) to 25 s (bands at 90 k-points) on 4 vCPUs, summing to 43 s.", "Our DFT code, HSE06 single point (4 atoms, 144 k-points): 15 s on 16 vCPUs (AMD EPYC).", "Our DFT code, HSE06 single point with band energies, 2 runs (4 atoms, 144 k-points, bands at 3 k-points): 29 to 39 s each on 16 vCPUs.", "Our DFT code, r²SCAN DFPT permittivity and Born charges with their ground state (4 atoms, 75 k-points): 98 s on 4 vCPUs (AMD EPYC).", "Our DFT code, r²SCAN DFPT Γ-point phonons with their ground state (4 atoms, 75 k-points): 3.7 min on 4 vCPUs (AMD EPYC).", "pydefect, finite-size charge corrections, 16 runs: 2 to 3 s each on 4 vCPUs (AMD EPYC), summing to 34 s.", "Its runs, timed or not, include those on the perfect crystal, and any on an element, but not those behind its hull of competing phases."]}}